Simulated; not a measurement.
{"formula": "La4Rh2Au", "space_group": "I-42d", "property": "relaxed structure and formation energy", "method": {"name": "r²SCAN", "program": "dft", "known_error": "On alloys and other crystals with few anions or none in our tests, it missed measured formation enthalpies by 0.05 eV per atom and volumes by 1.5% on average. Its competing phases and elements may have used any of our builds. Put on one zero, their energies agreed within 0.13 meV per atom in nine of ten, but about one magnetic run in fifty ended in another state."}, "notes": ["A learned potential took the relaxation's first steps, and DFT finished it. No distortion of lower symmetry was looked for, except any that an order of spins or orbitals brings, so the crystal may be unstable against one.", "The values with spin–orbit coupling rest on a further run, with no atom moved. All the others leave it out.", "The hull is built from a list of measured and predicted phases of these elements, in the same method. Most of those were relaxed by a learned potential and then loosely by DFT, which in a few left the potential's cell as it was.", "In our tests the cohesive energies of 22 transition metals missed by 0.4 eV per atom on average, and a compound carries its elements' errors in proportion.", "The states at the Fermi level are averaged over about 0.1 eV.", "The formation energy is relative to double hcp La, fcc Rh and fcc Au.", "Our list of phases has no other structure of this formula, so none was compared."], "values": {"formation_energy_eV_per_atom": -0.75, "energy_above_hull_meV_per_atom": 8, "cohesive_energy_eV_per_atom": 5.04, "band_gap_eV": 0.0, "states_at_fermi_level_per_eV_per_atom": 0.95, "unenhanced_sommerfeld_coefficient_mJ_per_K2_per_mol_of_atoms": 2.24, "density_g_per_cm3": 8.35, "volume_Å3_per_atom": 27.24, "magnetic_order": "none", "formation_energy_with_spin_orbit_eV_per_atom": -0.754, "band_gap_with_spin_orbit_eV": 0.0, "states_at_fermi_level_with_spin_orbit_per_eV_per_atom": 0.89, "dimensions_of_bonding": 3, "is_polar": false, "nearest_neighbours_Å": {"La–Rh": 2.76, "La–Au": 3.03}, "neighbours": {"La": "4 Rh (2 at 2.76 to 2.95 and 2 at 3.43 to 3.49 Å), 2 Au at 3.03 and 3.45 Å and 7 La at 3.63 to 3.97 Å", "Rh": "8 La (4 at 2.76 to 2.95 and 4 at 3.43 to 3.49 Å)", "Au": "8 La (4 at 3.03 and 4 at 3.45 Å)"}, "lowest_mixture_of_other_formulas": [{"formula": "La4Rh3", "space_group": "I-43d", "share_of_atoms": 0.6, "formation_energy_eV_per_atom": -0.736, "structure_is_from": "the Materials Project"}, {"formula": "La5RhAu2", "space_group": "Pnma", "share_of_atoms": 0.229, "formation_energy_eV_per_atom": -0.709, "structure_is_by_analogy": true}, {"formula": "LaAu", "space_group": "Cmcm", "share_of_atoms": 0.171, "formation_energy_eV_per_atom": -0.9, "structure_is_from": "the Materials Project"}], "energy_above_that_mixture_meV_per_atom": 8}, "structure": {"cell": {"a": 9.289, "c": 8.838}, "sites": [["La", "16e", 0.0593, 0.1881, 0.3302], ["Rh", "8d", 0.3669, 0.25, 0.125], ["Au", "4a", 0, 0, 0]], "relaxed_in": "r²SCAN", "before_relaxation": {"source": "a calculated one from the Alexandria database", "space_group": "I-42d", "cell": {"a": 9.272, "c": 8.919}, "sites": [["La", "16e", 0.0602, 0.1862, 0.3282], ["Rh", "8d", 0.3677, 0.25, 0.125], ["Au", "4a", 0, 0, 0]]}}, "notes_on_the_results": {"notes": ["The relaxed crystal is itself among the listed phases, one from Alexandria.", "No lower state came from starting with parallel or opposed spins."]}, "run_times": {"relaxation_and_ground_state": ["The learned potential PET-MAD, first guess at the structure, which DFT may not use (14 atoms): 14 s on 4 vCPUs (Intel Xeon).", "r²SCAN single point, 14 runs (14 atoms): from 16 s (5×5×5 k-mesh, light settings) to 1.8 min (5×5×5 k-mesh, spin-polarised, light settings) on 4 vCPUs, summing to 13 min.", "r²SCAN single point, 3 runs (14 atoms, 5×5×5 k-mesh, spin-polarised, light settings): 38 to 55 s each on 16 vCPUs (Intel Xeon), summing to 2.2 min.", "r²SCAN relaxation (14 atoms, 5×5×5 k-mesh, 5 steps): 13 s on 16 vCPUs (AMD EPYC 9R45).", "r²SCAN single point with band energies (14 atoms, 5×5×5 k-mesh, bands at 71 k-points): 60 s on 4 vCPUs (Intel Xeon 6975P-C).", "r²SCAN single point with density of states (14 atoms, 4×4×4 k-mesh, 8×8×8 k-mesh for the density of states): 27 s on 4 vCPUs (AMD EPYC 9R45).", "r²SCAN+SOC single point with density of states (14 atoms, 4×4×4 k-mesh, 8×8×8 k-mesh for the density of states): 6 s on one H100 GPU.", "Together these used 96 vCPU-minutes and 6 s of an H100."]}}